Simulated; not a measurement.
{"formula": "LiBaAs", "space_group": "P-6m2", "property": "Pockels effect", "method": {"name": "r²SCAN perturbation theory for χ⁽²⁾, the Raman tensors and the Born charges, and r²SCAN+rVV10 finite displacements for the vibrations at Γ, in a clamped cell at 0 K and at low optical frequency", "program": "The DFT code, with our own scripts for combining those by Veithen, Gonze and Ghosez's formula", "known_error": "In our tests on three crystals whose gaps in r²SCAN are under 1.5 eV, CdSe's r was 0.9 times the measured one, GaAs's 1.4 times, and CuCl's had the wrong sign."}, "notes": ["r is in Voigt's notation, with x along a and z along c. Symmetry gives the entries that aren't listed, and all change sign in the inverted crystal.", "Each largest value is over all polarisations of the light and directions of the field. The field's sense, which isn't given, is the one that makes r positive, and its parts' signs follow that.", "A field E changes the refractive index n by −n³rE/2.", "The remaining notes are on the crystal's structure and ground state.", "A real form can lie above another if it is made at high pressure or temperature. DFT can also misrank two forms, as r²SCAN puts rutile above anatase, and hcp Co above bcc."], "caution": "The crystal's structure or ground state is in some doubt; see the notes after the results.", "structure": {"cell": {"a": 4.506, "c": 4.571}, "sites": [["Li", "1a", 0, 0, 0], ["Ba", "1d", "1/3", "2/3", 0.5], ["As", "1e", "2/3", "1/3", 0]], "relaxed_in": "r²SCAN+rVV10", "starting_structure": "a calculated one from the Materials Project"}, "values": {"largest_r_pm_per_V": 5.79, "largest_n3r_pm_per_V": 115, "largest_n3r_over_the_permittivity_along_the_field_pm_per_V": 8.41, "of_the_largest_r": {"light_polarised": "along a", "field": "at θ = 90° from z and φ = 90° from x", "electrons_part_pm_per_V": 3.43, "ions_part_pm_per_V": 2.36, "clamped_permittivity_along_the_field": 13.6, "vibrations_that_give_most": [{"frequency_cm-1": 109, "part_pm_per_V": 1.55, "kinetic_energy": "61% on As and 37% on Ba"}, {"frequency_cm-1": 360, "part_pm_per_V": 0.81, "kinetic_energy": "95% on Li"}]}, "r_pm_per_V": {"r22": -5.79}, "electrons_parts_pm_per_V": {"r22": -3.43}, "ions_parts_pm_per_V": {"r22": -2.36}, "refractive_indices_for_light_polarised": {"across c": 2.706, "along c": 3.104}}, "ground_state": {"method": "r²SCAN+rVV10", "program": "dft", "energy_above_hull_meV_per_atom": 44, "magnetic_order": "none"}, "notes_on_the_results": {"notes": ["The electrons' response keeps r²SCAN's own gap, which is about 1.0 eV on its k-mesh, though a mesh can miss the band edges. The cell is clamped, as above its acoustic resonances, so the part that a piezoelectric strain adds is left out.", "The product n³r is largest for about the same light and field as r.", "The ratio of n³r to the clamped permittivity along the field is largest for about the same light and field as r.", "The remaining notes are on the crystal's structure and ground state.", "The crystal lies 44 meV per atom above another structure of this formula, one built by analogy with a form of LiBaP, in space group P6_3/mmc.", "At its size, the gap in r²SCAN+rVV10 is typically 20 to 40% too narrow, by our tests, and can be under half the real one."]}, "run_times": {"this_property": ["r²SCAN DFPT Raman tensors and χ⁽²⁾ with their ground state (3 atoms, 5×5×5 k-mesh, 891-point k-mesh for the density and further k-points of its own for the field's response): 94 s on 16 vCPUs (Intel Xeon).", "r²SCAN+rVV10 finite-difference Γ-point phonons with their ground state (3 atoms, 7×7×7 k-mesh): 45 s on 4 vCPUs (AMD EPYC).", "r²SCAN DFPT permittivity and Born charges with their ground state (3 atoms, 7×7×7 k-mesh, further k-points of its own for the field's response): 51 s on 4 vCPUs (AMD EPYC).", "Together these used 31 vCPU-minutes."]}}